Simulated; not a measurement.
{"formula": "CsCrO3Cl", "space_group": "Pnma", "property": "orbital make-up of the electronic states", "method": {"name": "r²SCAN, with Löwdin's projections of the states", "program": "our DFT code", "known_error": "In our tests on 61 crystals, our DFT code and VASP agreed within 0.05 eV on a centre and 1 point on a share nine times in ten, but another choice of orbitals often changes a share by 10 to 60% of itself, and typically moves a centre by 0.1 eV, or by 0.3 for an early metal's d and 0.7 for a metal's p."}, "notes": ["Our DFT code projects the states on free atoms' orbitals, made orthogonal by Löwdin's method, and our own script averages over energy, so counts and shares are approximate.", "A shell's centre is the mean energy of the middle 80% of its filled states, over all its element's atoms, and its marks are the means around their 10% and 90% points. Its count includes its share of the bonds, so a formally empty shell has one too.", "What a shell has below the lowest energy that is counted, as in the 2s bands of N, O and F, is left out, so its count can be short.", "Energies are from the valence-band top, and states are counted down to −12 eV, or −17 for Cs 5p. A shell may have gaps between its marks, so its centre is a mean and needn't be a level. Weight in a distant band can pull a mark far out, and the centre too.", "The shares of the highest filled and the lowest empty state are means over any states that are degenerate with them. Those within 0.3 eV can differ, since a flatter band nearby can outweigh that state.", "The rest of the states lies in shells that aren't named, such as most elements' outer s, or in no orbital, as between the atoms. Most metals' empty p shells aren't projected on, so their neighbours' counts and shares take in part of that weight.", "The empty d shell of Cs isn't projected on, so the other atoms' shares take in part of that weight.", "These states are calculated without spin–orbit coupling, which would split Cs 5p.", "The remaining notes are on the crystal's structure and ground state.", "In a chromate or an alkali metal's vanadate, the gap in r²SCAN can be too wide, as four were by 15 to 23% in our tests."], "values": {"filled_shells": {"Cs 5p": {"electrons_per_atom": 6.0, "centre_eV": -5.47, "lower_mark_eV": -5.6, "upper_mark_eV": -4.4}, "Cr 3d": {"electrons_per_atom": 4.0, "centre_eV": -3.19, "lower_mark_eV": -3.7, "upper_mark_eV": -2.9}, "Cl 3p": {"electrons_per_atom": 5.4, "centre_eV": -1.69, "lower_mark_eV": -3.1, "upper_mark_eV": -0.5}, "O 2p": {"electrons_per_atom": 4.6, "centre_eV": -1.81, "lower_mark_eV": -3.5, "upper_mark_eV": -0.3}}, "shares_within_0.3_eV_of_the_valence_band_top_percent": {"O 2p": 96, "Cl 3p": 3, "the rest": 1}, "shares_within_0.3_eV_of_the_conduction_band_bottom_percent": {"Cr 3d": 53, "O 2p": 38, "Cl 3p": 3, "the rest": 5}, "shares_of_the_highest_filled_state_percent": {"O 2p": 99, "the rest": 1}, "shares_of_the_lowest_empty_state_percent": {"Cr 3d": 54, "O 2p": 35, "Cl 3p": 3, "the rest": 9}}, "structure": {"cell": {"a": 9.88, "b": 6.018, "c": 8.779}, "sites": [["Cs", "4c", 0.2086, 0.25, 0.1171], ["Cr", "4c", 0.0166, 0.25, 0.7363], ["Cl", "4c", 0.1084, 0.25, 0.5101], ["O", "4c", 0.3558, 0.25, 0.7834], ["O", "8d", 0.0643, 0.0312, 0.8249]], "relaxed_in": "r²SCAN", "starting_structure": "a calculated one from the Materials Project"}, "ground_state": {"method": "r²SCAN", "program": "our DFT code", "energy_above_hull_meV_per_atom": 0, "magnetic_order": "none"}, "notes_on_the_results": {"notes": ["The highest energy at which Cs 5p holds most of the states is −5.31 eV, and the next band begins 1.45 eV above that."]}, "run_times": {"this_property": ["Our DFT code, r²SCAN single point with density of states (24 atoms, 36 k-points, 378-point k-mesh for the density of states): 46 s on 16 vCPUs (AMD EPYC)."]}}